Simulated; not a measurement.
{"material": "AlN with In on 16.7% of the cation sites and Gd on 16.7% of the cation sites, stress-free", "series": ["AlN with 8 X on cation sites and 8 Gd on cation sites, in a cell of 48 formula units, stress-free: the element X changes", "AlN with 8 In on cation sites and 8 X on cation sites, in a cell of 48 formula units, stress-free: the element X changes", "AlN with n In on cation sites and n Gd on cation sites, in a cell of 48 formula units, stress-free: the number n changes"], "method": "Plane-wave PAW DFT in our DFT code, with static nuclei, in a neutral periodic cell of 48 formula units, Al32In8Gd8N48. Structures were searched with the learned potential PET-MAD, which also proposed the steps, and relaxed on r²SCAN+rVV10's forces at the k-point (¼, ¼, ¼). Values in r²SCAN, PBEsol and LDA are each relaxed again in that functional, on its own lattice, and HSE06's are single points on the r²SCAN+rVV10 structures. Energies, gaps and charges are taken on four k-points that include Γ, after a search for lower electronic states, which also tries spin in the main method, and in the others if the gap is narrow. A gap is between the last filled and the first empty level there, a defect's included. The smooth cutoff is centred at 570 eV, or 510 eV in HSE06. The cell's size and c/a are free, and it keeps its hexagonal or cubic shape. The cations are in one fixed quasi-random arrangement. The 4f shell of Gd is held in the core. Coordinations are Hoppe's effective ones, with their weighted bond lengths. The layered structure is the wurtzite's own cell, relaxed with each column's mean buckling held at zero, so it needn't be a minimum. Rock salt and zinc blende have a quasi-random arrangement of their own. Two cells' levels are lined up by the mean electrostatic potential at their N atoms. There is no vibrational, surface or interface energy.", "known_errors": ["The checks against measurements give mean differences, for r²SCAN+rVV10 unless another method is named. Our marks were set beforehand. A value's is in brackets, and changes between compositions or stresses have to be within 50% of their size, with 80% going the right way.", "The lattice constant a, against AlScN and GaScN films: 0.8% off on 13 values (mark 1%); the changes are 31% off; 9 of 9 go the right way. This met our marks.", "The ratio c/a, against AlScN, AlBN, GaScN and ZnMgO films: 0.9% off on 20 values (mark 1.5%); the changes are 33% off; 12 of 12 go the right way. This met our marks.", "The HSE06 gap, against AlScN, AlBN, AlYN and ZnMgO films: 12% off on 13 values (mark 10%); the changes are 39% off; 7 of 8 go the right way. This missed our marks.", "The dopant's share past which rock salt is lower than wurtzite, against where it first appears in films: 33% off on 4 values (mark 25%). This missed our marks. It's 49% against 35 to 40% in AlScN, 37% against 58% in ZnMgO, and 19% against 30% in AlCrN.", "Other dopants weren't checked, nor the effects of vacancies or strain.", "VASP's r²SCAN+rVV10 differs by 1% on 7 energies (of 339 meV per formula unit on average).", "In undoped crystals, on 33 energies (of 350 meV per formula unit on average), the differences from the RPA are 3% for r²SCAN+rVV10, 5% for r²SCAN, 9% for PBEsol, 6% for LDA and 4% for HSE06.", "A doped cell's stress-free phases are searched twice, the second time harder. So a lower form may remain.", "Another quasi-random arrangement of the dopants changed 36 energies between phases by 5% on average, and 27 meV per formula unit at most."], "energy_over_the_wurtzite_phase_meV_per_formula_unit": {"layered hexagonal (held flat)": {"r²SCAN+rVV10": 283.2, "r²SCAN": 290.9, "PBEsol": 243.4, "LDA": 247.4, "HSE06": 282.8, "methods_agree_on_the_sign": "yes"}, "rock salt": {"r²SCAN+rVV10": 412.9, "r²SCAN": 451.1, "PBEsol": 340.4, "LDA": 338.1, "HSE06": 432.3, "methods_agree_on_the_sign": "yes"}, "zinc blende": {"r²SCAN+rVV10": 42.3, "r²SCAN": 42.2, "PBEsol": 39.0, "LDA": 39.2, "HSE06": 46.4, "methods_agree_on_the_sign": "yes"}}, "lowest_of_these": {"r²SCAN+rVV10": "wurtzite", "r²SCAN": "wurtzite", "PBEsol": "wurtzite", "LDA": "wurtzite", "HSE06": "wurtzite"}, "changes": {"from": "AlN, stress-free", "the layered hexagonal (held flat) phase's energy over the wurtzite phase's, in meV per formula unit": {"r²SCAN+rVV10": 65.8, "r²SCAN": 63.5, "PBEsol": 58.7, "LDA": 66.2, "HSE06": 66.9, "methods_agree_on_the_sign": "yes"}, "the rock salt phase's energy over the wurtzite phase's, in meV per formula unit": {"r²SCAN+rVV10": 112.0, "r²SCAN": 108.9, "PBEsol": 131.7, "LDA": 144.1, "HSE06": 141.9, "methods_agree_on_the_sign": "yes"}, "the zinc blende phase's energy over the wurtzite phase's, in meV per formula unit": {"r²SCAN+rVV10": -5.6, "r²SCAN": -6.1, "PBEsol": -5.5, "LDA": -5.9, "HSE06": -5.9, "methods_agree_on_the_sign": "yes"}, "the wurtzite phase's gap, in eV": {"r²SCAN+rVV10": -2.34, "r²SCAN": -2.34, "PBEsol": -2.04, "LDA": -2.2, "HSE06": -2.32, "methods_agree_on_the_sign": "yes"}, "the wurtzite phase's last filled and first empty levels, in eV": {"HSE06": [0.63, -1.69]}}, "phases": {"wurtzite": {"search": "PET-MAD relaxed 51 starts, of which 51 kept this phase, and r²SCAN+rVV10 refined 2.", "r²SCAN+rVV10": {"a_A": 3.294, "c_A": 5.232, "c_over_a": 1.588, "mean_u": 0.384, "least_and_most_buckling_of_a_column_A": [0.26, 0.77], "volume_per_cation_site_A3": 24.58, "by_element": {"Al": {"coordination": 4.0, "bond_A": 1.916, "bader_charge_e": 2.49}, "In": {"coordination": 4.0, "bond_A": 2.144, "bader_charge_e": 1.51}, "Gd": {"coordination": 4.0, "bond_A": 2.246, "bader_charge_e": 1.87}, "N": {"coordination": 3.5, "bond_A": 1.958, "bader_charge_e": -2.22}}}, "r²SCAN": {"a_A": 3.3, "c_A": 5.243}, "PBEsol": {"a_A": 3.298, "c_A": 5.233}, "LDA": {"a_A": 3.27, "c_A": 5.191}, "gap_eV": {"r²SCAN+rVV10": 2.55, "r²SCAN": 2.56, "PBEsol": 2.07, "LDA": 2.22, "HSE06": 3.31}}, "layered hexagonal (held flat)": {"r²SCAN+rVV10": {"a_A": 3.477, "c_A": 4.554, "c_over_a": 1.31, "mean_u": 0.5, "least_and_most_buckling_of_a_column_A": [0.0, 0.0], "volume_per_cation_site_A3": 23.84, "by_element": {"Al": {"coordination": 4.0, "bond_A": 1.957, "bader_charge_e": 2.5}, "In": {"coordination": 4.5, "bond_A": 2.177, "bader_charge_e": 1.57}, "Gd": {"coordination": 4.7, "bond_A": 2.265, "bader_charge_e": 1.87}, "N": {"coordination": 3.8, "bond_A": 2.008, "bader_charge_e": -2.24}}}, "r²SCAN": {"a_A": 3.48, "c_A": 4.575}, "PBEsol": {"a_A": 3.487, "c_A": 4.528}, "LDA": {"a_A": 3.461, "c_A": 4.484}, "gap_eV": {"r²SCAN+rVV10": 1.94, "r²SCAN": 1.95, "PBEsol": 1.49, "LDA": 1.65, "HSE06": 2.64}, "last_filled_and_first_empty_levels'_shifts_from_the_wurtzite_phase_eV": {"HSE06": [0.76, 0.09]}}, "rock salt": {"search": "PET-MAD relaxed 51 starts, of which 51 kept this phase, and r²SCAN+rVV10 refined 3.", "r²SCAN+rVV10": {"a_A": 4.39, "volume_per_cation_site_A3": 21.15, "by_element": {"Al": {"coordination": 4.9, "bond_A": 2.022, "bader_charge_e": 2.5}, "Gd": {"coordination": 5.7, "bond_A": 2.357, "bader_charge_e": 1.91}, "In": {"coordination": 5.3, "bond_A": 2.25, "bader_charge_e": 1.61}, "N": {"coordination": 4.5, "bond_A": 2.075, "bader_charge_e": -2.25}}}, "r²SCAN": {"a_A": 4.405}, "PBEsol": {"a_A": 4.378}, "LDA": {"a_A": 4.341}, "gap_eV": {"r²SCAN+rVV10": 2.54, "r²SCAN": 2.55, "PBEsol": 2.13, "LDA": 2.05, "HSE06": 3.26}, "last_filled_and_first_empty_levels'_shifts_from_the_wurtzite_phase_eV": {"HSE06": [0.56, 0.52]}}, "zinc blende": {"search": "PET-MAD relaxed 51 starts, of which 51 kept this phase, and r²SCAN+rVV10 refined 2.", "r²SCAN+rVV10": {"a_A": 4.618, "volume_per_cation_site_A3": 24.61, "by_element": {"Al": {"coordination": 4.0, "bond_A": 1.914, "bader_charge_e": 2.48}, "Gd": {"coordination": 4.0, "bond_A": 2.244, "bader_charge_e": 1.85}, "In": {"coordination": 4.0, "bond_A": 2.148, "bader_charge_e": 1.48}, "N": {"coordination": 3.5, "bond_A": 1.957, "bader_charge_e": -2.21}}}, "r²SCAN": {"a_A": 4.626}, "PBEsol": {"a_A": 4.621}, "LDA": {"a_A": 4.583}, "gap_eV": {"r²SCAN+rVV10": 2.55, "r²SCAN": 2.56, "PBEsol": 2.06, "LDA": 2.21, "HSE06": 3.29}, "last_filled_and_first_empty_levels'_shifts_from_the_wurtzite_phase_eV": {"HSE06": [-0.11, -0.12]}}}, "r²SCAN+rVV10_structure_of_the_wurtzite_phase": {"cell_A": [[9.882, 0.0, 0.0], [0.0, 11.411, 0.0], [0.0, 0.0, 10.465]], "fractional_positions": {"Al": "0.9972 0.0166 0.9975; 0.1658 0.2438 0.9983; 0.9960 0.1583 0.2462; 0.9922 0.0128 0.5019; 0.1498 0.2509 0.5002; 0.9948 0.1687 0.7497; 0.1620 0.4097 0.7511; 0.9955 0.6764 0.2681; 0.1584 0.9333 0.2589; 0.9876 0.4956 0.5170; 0.9886 0.6689 0.7449; 0.1573 0.9268 0.7523; 0.3325 0.1687 0.2603; 0.5104 0.4006 0.2535; 0.5169 0.2476 0.4875; 0.3370 0.4897 0.0012; 0.5020 0.7492 0.9936; 0.5078 0.9236 0.2577; 0.5153 0.7532 0.5091; 0.5067 0.9137 0.7439; 0.8307 0.2408 0.9891; 0.6743 0.1557 0.2609; 0.6780 0.9967 0.5007; 0.8336 0.2476 0.5083; 0.6767 0.1583 0.7384; 0.8263 0.4098 0.7444; 0.6565 0.4995 0.9893; 0.8428 0.9223 0.2588; 0.6780 0.5016 0.5118; 0.8303 0.7509 0.5096; 0.6723 0.6702 0.7469; 0.8384 0.9211 0.7436", "In": "0.1591 0.4073 0.2477; 0.3369 0.9978 0.0077; 0.3423 0.0086 0.4936; 0.3306 0.1653 0.7418; 0.5046 0.4139 0.7417; 0.3332 0.6699 0.7604; 0.6703 0.9956 0.0022; 0.8228 0.7582 0.9988", "Gd": "0.9926 0.4882 0.9820; 0.1443 0.7632 0.0019; 0.1641 0.7624 0.4957; 0.5126 0.2544 0.0067; 0.3377 0.6680 0.2291; 0.3379 0.4889 0.4881; 0.8324 0.4073 0.2570; 0.6669 0.6683 0.2513", "N": "0.9983 0.0027 0.1852; 0.1623 0.2275 0.1842; 0.9900 0.1706 0.4347; 0.1324 0.4082 0.4507; 0.9976 0.0084 0.6857; 0.1463 0.2536 0.6829; 0.9993 0.1763 0.9354; 0.1899 0.3995 0.9345; 0.0027 0.5283 0.1923; 0.1469 0.7705 0.2315; 0.9751 0.6536 0.4501; 0.1488 0.9496 0.4350; 0.9964 0.4974 0.7053; 0.1472 0.7623 0.7173; 0.9803 0.6650 0.9182; 0.1498 0.9450 0.9299; 0.3365 0.0031 0.2191; 0.5077 0.2349 0.2240; 0.3300 0.1958 0.4426; 0.5401 0.4068 0.4339; 0.3337 0.9796 0.6974; 0.5201 0.2367 0.6719; 0.3228 0.1715 0.9446; 0.4962 0.4358 0.9377; 0.3510 0.4684 0.1874; 0.5080 0.7824 0.1690; 0.3632 0.6792 0.4435; 0.5244 0.9109 0.4397; 0.3134 0.4933 0.6965; 0.5162 0.7548 0.6904; 0.3404 0.6574 0.9741; 0.5012 0.9009 0.9233; 0.6738 0.9976 0.2100; 0.8314 0.2234 0.1758; 0.6787 0.1594 0.4443; 0.8315 0.4118 0.4733; 0.6712 0.9959 0.6852; 0.8346 0.2460 0.6892; 0.6855 0.1609 0.9166; 0.7980 0.3978 0.9292; 0.6483 0.4847 0.1694; 0.8526 0.7667 0.2024; 0.6721 0.6660 0.4664; 0.8407 0.9162 0.4456; 0.6824 0.5106 0.6907; 0.8324 0.7568 0.6922; 0.6525 0.6606 0.9335; 0.8537 0.9294 0.9248"}}, "run_times": ["one phase's search with PET-MAD, and its r²SCAN+rVV10 relaxations in our DFT code, 6 runs (96 atoms): 106 to 371 s each on 8 vCPUs (AMD EPYC 9755, Intel Xeon).", "one route's r²SCAN+rVV10 relaxations and elastic bands in our DFT code, with starts and steps from PET-MAD (96 atoms): 1,047 s on 8 vCPUs (Intel Xeon 6975P-C).", "r²SCAN+rVV10 single points in our DFT code, with a search for lower electronic states and Bader charges (96 atoms): 825 s on 8 vCPUs (AMD EPYC 9755).", "the phases, bands and saddle relaxed again in r²SCAN, in our DFT code, with steps from PET-MAD (96 atoms): 617 s on 8 vCPUs (AMD EPYC 9755).", "r²SCAN single points in our DFT code, with a search for lower electronic states (96 atoms): 330 s on 8 vCPUs (AMD EPYC 9755).", "the phases, bands and saddle relaxed again in PBEsol, in our DFT code, with steps from PET-MAD (96 atoms): 601 s on 8 vCPUs (AMD EPYC 9755).", "PBEsol single points in our DFT code, with a search for lower electronic states (96 atoms): 183 s on 8 vCPUs (AMD EPYC 9755).", "the phases, bands and saddle relaxed again in LDA, in our DFT code, with steps from PET-MAD (96 atoms): 428 s on 8 vCPUs (AMD EPYC 9755).", "LDA single points in our DFT code, with a search for lower electronic states (96 atoms): 173 s on 8 vCPUs (AMD EPYC 9755).", "HSE06 single points in our DFT code, with a search for lower electronic states (96 atoms): 38 s on one H100."]}